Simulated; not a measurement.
{"formula": "Sr2AgGa3", "space_group": "Pmm2", "property": "relaxed structure and formation energy", "method": {"name": "r²SCAN", "program": "dft", "known_error": "On alloys and other crystals with few anions or none in our tests, it missed measured formation enthalpies by 0.05 eV per atom and volumes by 1.5% on average. Its competing phases and elements may have used any of our builds. Put on one zero, their energies agreed within 0.13 meV per atom in nine of ten, but about one magnetic run in fifty ended in another state."}, "notes": ["A learned potential took the relaxation's first steps, and DFT finished it. No distortion of lower symmetry was looked for, except any that an order of spins or orbitals brings, so the crystal may be unstable against one.", "The hull is built from a list of measured and predicted phases of these elements, in the same method. Most of those were relaxed by a learned potential and then loosely by DFT, which in a few left the potential's cell as it was.", "In our tests the cohesive energies of 22 transition metals missed by 0.4 eV per atom on average, and a compound carries its elements' errors in proportion.", "The states at the Fermi level are averaged over about 0.1 eV.", "A label such as Sr1 counts that element's sites, in the structure's order.", "The formation energy is relative to fcc Sr (ferromagnetic in r²SCAN, unlike the real metal; the moments lower that metal by about 8 meV per Sr atom), fcc Ag and α-Ga.", "Our list of phases has no other structure of this formula, so none was compared."], "caution": "Some of these results are doubtful; see the notes after them.", "structure": {"cell": {"a": 4.497, "b": 4.393, "c": 7.877}, "sites": [["Sr", "1a", 0, 0, 0], ["Sr", "1b", 0, 0.5, 0.4941], ["Ag", "1c", 0.5, 0, 0.6592], ["Ga", "1c", 0.5, 0, 0.3237], ["Ga", "1d", 0.5, 0.5, 0.1635], ["Ga", "1d", 0.5, 0.5, 0.8401]], "relaxed_in": "r²SCAN", "before_relaxation": {"source": "a calculated one from the Alexandria database", "space_group": "Pmm2", "cell": {"a": 4.312, "b": 4.511, "c": 8.058}, "sites": [["Sr", "1a", 0, 0, 0], ["Sr", "1b", 0, 0.5, 0.4986], ["Ag", "1c", 0.5, 0, 0.6629], ["Ga", "1c", 0.5, 0, 0.3286], ["Ga", "1d", 0.5, 0.5, 0.1643], ["Ga", "1d", 0.5, 0.5, 0.8388]]}}, "values": {"formation_energy_eV_per_atom": -0.483, "energy_above_hull_meV_per_atom": 41, "cohesive_energy_eV_per_atom": 2.98, "band_gap_eV": 0.0, "states_at_fermi_level_per_eV_per_atom": 0.29, "unenhanced_sommerfeld_coefficient_mJ_per_K2_per_mol_of_atoms": 0.69, "density_g_per_cm3": 5.25, "volume_Å3_per_atom": 25.93, "magnetic_order": "antiferromagnetic", "kind_of_order_is_decided_in_this_method": true, "net_moment_μB_per_formula_unit": 0.0, "dimensions_of_bonding": 3, "is_polar": true, "nearest_neighbours_Å": {"Ga–Ga": 2.53, "Ag–Ga": 2.62, "Sr–Ga": 3.39, "Sr–Ag": 3.4}, "neighbours": {"Sr1": "10 Ga (4 at 3.39 and 6 at 3.40 Å) and 2 Ag at 3.50 Å", "Sr2": "4 Ag at 3.40 Å and 8 Ga (4 at 3.42, 2 at 3.44 and 2 at 3.53 Å)", "Ag": "3 Ga (2 at 2.62 and 1 at 2.64 Å) and 6 Sr (4 at 3.40 and 2 at 3.50 Å)", "Ga1": "2 Ga at 2.53 Å, 1 Ag at 2.64 Å and 6 Sr (2 at 3.40 and 4 at 3.42 Å)", "Ga2": "3 Ga (2 at 2.53 and 1 at 2.55 Å) and 6 Sr (4 at 3.40 and 2 at 3.44 Å)", "Ga3": "1 Ga at 2.55 Å, 2 Ag at 2.62 Å and 6 Sr (4 at 3.39 and 2 at 3.53 Å)"}, "lowest_mixture_of_other_formulas": [{"formula": "SrGa2", "space_group": "P6/mmm", "share_of_atoms": 0.75, "formation_energy_eV_per_atom": -0.602, "structure_is_from": "the Materials Project"}, {"formula": "SrAg2", "space_group": "Imma", "share_of_atoms": 0.25, "formation_energy_eV_per_atom": -0.287, "structure_is_from": "the Materials Project"}], "energy_above_that_mixture_meV_per_atom": 41}, "notes_on_the_results": {"notes": ["The relaxed crystal is itself among the listed phases, one from Alexandria.", "Only some starts reach its moments, and DFT often gives such a metal moments that the real one lacks, so this one's may not be real.", "Its electrons could fill whole bands, but these overlap the next by at least 1.41 eV."]}, "run_times": {"relaxation_and_ground_state": ["The learned potential PET-MAD, first guess at the structure, which DFT may not use (6 atoms): 15 s on 4 vCPUs (AMD EPYC).", "r²SCAN single point, 11 runs: from 11 s (6 atoms, 192 k-points, light settings) to 54 s (6 atoms, 72 k-points, spin-polarised) on 4 vCPUs, summing to 5.5 min.", "r²SCAN single point (6 atoms, 576 k-points): 8 s on 16 vCPUs (AMD EPYC).", "r²SCAN relaxation (6 atoms, 280 k-points, 7 steps): 12 s on 16 vCPUs (AMD EPYC).", "r²SCAN relaxation (12 atoms, 128 k-points, spin-polarised, 6 steps): 5 s on one H100 GPU.", "r²SCAN single point with band energies (12 atoms, 288 k-points, bands at 136 k-points, spin-polarised): 41 s on 16 vCPUs (AMD EPYC).", "Together these used 39 vCPU-minutes and 5 s of an H100."]}}